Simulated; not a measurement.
{"formula": "Zn3OF4", "space_group": "Cc", "property": "electric field gradients and quadrupole couplings", "method": {"name": "r²SCAN", "program": "dft", "known_error": "In our tests on 74 crystals, 83 quadrupole couplings of various elements lay typically 10% from the measured ones, and within 25% four times in five, though small ones can be far off."}, "notes": ["The gradients are for atoms at rest. Vzz is the tensor's principal value of largest size. A coupling is the size of eQVzz/h, for the isotope's tabulated quadrupole moment Q (Stone, IAEA, INDC(NDS)-0833, 2021). A site's number counts its element's sites in the structure's order.", "The remaining notes are on the crystal's structure and ground state.", "The gap of a halide in r²SCAN is typically 25 to 35% too narrow, by our tests."], "caution": "Some of these results are doubtful; see the notes after them.", "values": {"sites": {"Zn1": {"Vzz_1e21_V_per_m2": -9.9, "asymmetry": 0.37, "Vzz_axis": "along its bonds to F and O", "isotope": "67Zn", "quadrupole_coupling_size_MHz": 29.2, "highest_NQR_line_MHz": 8.54}, "Zn2": {"Vzz_1e21_V_per_m2": -7.65, "asymmetry": 0.25, "Vzz_axis": "towards a neighbouring O", "isotope": "67Zn", "quadrupole_coupling_size_MHz": 22.6, "highest_NQR_line_MHz": 6.69}, "Zn3": {"Vzz_1e21_V_per_m2": -7.06, "asymmetry": 0.13, "Vzz_axis": "towards a neighbouring O", "isotope": "67Zn", "quadrupole_coupling_size_MHz": 20.8, "highest_NQR_line_MHz": 6.23}, "O": {"Vzz_1e21_V_per_m2": -8.38, "asymmetry": 0.19, "isotope": "17O", "quadrupole_coupling_size_MHz": 5.19, "highest_NQR_line_MHz": 1.55}, "F1": {"Vzz_1e21_V_per_m2": -4.37, "asymmetry": 0.67}, "F2": {"Vzz_1e21_V_per_m2": -8.85, "asymmetry": 0.42}, "F3": {"Vzz_1e21_V_per_m2": -5.44, "asymmetry": 0.84}, "F4": {"Vzz_1e21_V_per_m2": -4.72, "asymmetry": 0.34}}}, "structure": {"cell": {"a": 10.22, "b": 5.294, "c": 7.334, "beta": 110.63}, "sites": [["Zn", "4a", 0, 0.0063, 0], ["Zn", "4a", 0.1255, 0.4791, 0.2233], ["Zn", "4a", 0.3392, 0.0053, 0.2684], ["O", "4a", 0.1678, 0.16, 0.1479], ["F", "4a", 0.0631, 0.3505, 0.4464], ["F", "4a", 0.3124, 0.3556, 0.8497], ["F", "4a", 0.3908, 0.1663, 0.5466], ["F", "4a", 0.489, 0.2716, 0.2438]], "relaxed_in": "r²SCAN", "starting_structure": "a calculated one from the Alexandria database"}, "ground_state": {"method": "r²SCAN", "program": "dft", "energy_above_hull_meV_per_atom": 95, "magnetic_order": "none"}, "notes_on_the_results": {"notes": ["Where the asymmetry is near 1, Vzz's sign and axis say little."]}, "run_times": {"this_property": ["r²SCAN single point with electric field gradients (16 atoms, 240 k-points): 11 s on 16 vCPUs (AMD EPYC)."]}}